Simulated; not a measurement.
{"formula": "MgTa2Rh3Sb3", "space_group": "Cc", "property": "spin–orbit splittings at the band edges", "method": {"name": "r²SCAN with spin–orbit coupling", "program": "dft", "known_error": "In our tests on 11 semiconductors with no atom heavier than tellurium, r²SCAN's split-off energies were typically 5% under the measured ones (in Carrier and Wei, arXiv:cond-mat/0403409), while its gaps are usually too narrow, and its spin splittings have had only one test against measurement (Sakano et al., arXiv:1205.3005)."}, "notes": ["The bands, and so the gap, were made self-consistent with spin–orbit coupling, with no atom moved.", "Coordinates of k are in the reciprocal axes of the conventional cell."], "caution": "The crystal's structure or ground state is in some doubt; see the notes after the results.", "values": {"r²SCAN_gap_without_the_coupling_eV": 1.13, "r²SCAN_gap_with_the_coupling_eV": 1.07, "valence_top_at": "near k = (0.17, 0, 0)", "conduction_bottom_at": "zone-boundary point k = (0, 1, 0)", "valence_spin_splitting_meV": 43, "valence_spin_splitting_coefficient_α_eV_Å": 0.24, "conduction_spin_splitting_meV": 0, "conduction_spin_splitting_coefficient_α_eV_Å": 0.13}, "structure": {"cell": {"a": 7.571, "b": 13.094, "c": 7.573, "beta": 109.58}, "sites": [["Mg", "4a", 0, 0.0849, 0], ["Ta", "4a", 0.0025, 0.2511, 0.5051], ["Ta", "4a", 0.0049, 0.4169, 0.0051], ["Rh", "4a", 0.3646, 0.4068, 0.1146], ["Rh", "4a", 0.3725, 0.2406, 0.6366], ["Rh", "4a", 0.3957, 0.0835, 0.1365], ["Sb", "4a", 0.2441, 0.0784, 0.7566], ["Sb", "4a", 0.2508, 0.247, 0.2576], ["Sb", "4a", 0.2631, 0.419, 0.7482]], "relaxed_in": "r²SCAN", "starting_structure": "a calculated one from the Open Quantum Materials Database"}, "ground_state": {"method": "r²SCAN", "program": "dft", "energy_above_hull_meV_per_atom": 0, "magnetic_order": "none"}, "notes_on_the_results": {"notes": ["Without the coupling, neither edge is a threefold level that lies clear of the other bands, so no split-off energy is given.", "Spins at the valence edge: the band's two branches lie 43 meV apart. The edge lies 0.147 Å⁻¹ from Γ, where time reversal makes them meet, and 18 meV higher than the band there. Near Γ they part by 2αk, with a linear coefficient α of 0.24 eV Å roughly along [3 0 2], 0.16 along [0 1 0], and next to nothing at right angles to both. The spins turn the opposite way to k as k goes round the point, in Dresselhaus's pattern. Their component along any one axis makes up at most 70% of their squared length, with each direction of k weighted by its splitting squared. Rashba's pattern makes up 10% of the spins' squared length, with the same weights.", "Spins at the conduction edge: the band's two branches lie within 1 meV of each other. Near the zone-boundary point k = (0, 1, 0) they part by 2αk, with a linear coefficient α of 0.13 eV Å roughly along [1 0 1], 0.11 along [0 1 0], and next to nothing at right angles to both. The spins mix Rashba's pattern with Dresselhaus's. Their component along any one axis makes up at most 51% of their squared length, with each direction of k weighted by its splitting squared. Rashba's pattern makes up 58% of the spins' squared length, with the same weights.", "The remaining notes are on the crystal's structure and ground state.", "Without spin–orbit coupling, a narrow gap in r²SCAN of a compound of Sb, Te, Hg or Tl can be too wide as well as too narrow."]}, "run_times": {"this_property": ["r²SCAN+SOC single point with band energies (18 atoms, 3×3×3 k-mesh, with a search for the band edges over many further k-points): 1.8 min on 16 vCPUs (AMD EPYC)."]}}